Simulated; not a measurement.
{"formula": "RuS2", "space_group": "Pnnm", "property": "electric field gradients and quadrupole couplings", "method": {"name": "r²SCAN", "program": "dft", "known_error": "In our tests on 74 crystals, 83 quadrupole couplings of various elements lay typically 10% from the measured ones, and within 25% four times in five, though small ones can be far off."}, "notes": ["The gradients are for atoms at rest. Vzz is the tensor's principal value of largest size. A coupling is the size of eQVzz/h, for the isotope's tabulated quadrupole moment Q (Stone, IAEA, INDC(NDS)-0833, 2021)."], "caution": "Some of these results are doubtful; see the notes after them.", "values": {"sites": {"Ru": {"Vzz_1e21_V_per_m2": 4.56, "asymmetry": 0.81, "isotope": "101Ru", "quadrupole_coupling_size_MHz": 50.8, "highest_NQR_line_MHz": 13.9}, "S": {"Vzz_1e21_V_per_m2": 15.6, "asymmetry": 0.18, "Vzz_axis": "towards a neighbouring S", "isotope": "33S", "quadrupole_coupling_size_MHz": 26.1, "highest_NQR_line_MHz": 13.1}}}, "structure": {"cell": {"a": 4.563, "b": 5.648, "c": 3.579}, "sites": [["Ru", "2a", 0, 0, 0], ["S", "4g", 0.1969, 0.3824, 0]], "relaxed_in": "r²SCAN", "starting_structure": "a calculated one from the Alexandria database"}, "ground_state": {"method": "r²SCAN", "program": "dft", "energy_above_hull_meV_per_atom": 31, "magnetic_order": "none"}, "notes_on_the_results": {"notes": ["By Löwdin's projections, S's p orbital along the axis of Vzz holds 1.17 electrons, and the two across it 1.53 each on average. These counts move charge from anions to cations, so they compare only between sites with like neighbours, and to about 0.03 electron. In our tests such counts followed large changes of a gradient, but not always those of about 10%.", "Where the asymmetry is near 1, Vzz's sign and axis say little.", "The remaining notes are on the crystal's structure and ground state.", "The crystal lies 31 meV per atom above another structure of this formula, a measured one (COD 9016356) in space group Pa-3.", "At its size, the gap in r²SCAN is typically 20 to 40% too narrow, by our tests, and can be under half the real one."]}, "run_times": {"this_property": ["r²SCAN single point with electric field gradients (6 atoms, 400 k-points): 7 s on 4 vCPUs (AMD EPYC).", "r²SCAN single point (6 atoms, 400 k-points): 7 s on 4 vCPUs (AMD EPYC).", "Together these used 56 vCPU-seconds."]}}